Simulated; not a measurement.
{"formula": "Zr2As", "space_group": "P-62m", "property": "relaxed structure and formation energy", "method": {"name": "r²SCAN", "program": "dft", "known_error": "On compounds other than oxides and halides in our tests, it missed measured formation enthalpies by 0.06 eV per atom and volumes by 1.6% on average. Its competing phases and elements may have used any of our builds. Put on one zero, their energies agreed within 0.13 meV per atom in nine of ten, but about one magnetic run in fifty ended in another state."}, "notes": ["A learned potential took the relaxation's first steps, and DFT finished it. No distortion of lower symmetry was looked for, except any that an order of spins or orbitals brings, so the crystal may be unstable against one.", "The hull is built from a list of measured and predicted phases of these elements, in the same method. Most of those were relaxed by a learned potential and then loosely by DFT, which in a few left the potential's cell as it was.", "In our tests the cohesive energies of 22 transition metals missed by 0.4 eV per atom on average, and a compound carries its elements' errors in proportion.", "The states at the Fermi level are averaged over about 0.1 eV.", "A label such as Zr1 counts that element's sites, in the structure's order.", "The formation energy is relative to ω-Zr (lower in r²SCAN than its usual form) and black As (not its usual form)."], "structure": {"cell": {"a": 7.338, "c": 3.839}, "sites": [["Zr", "3f", 0.4091, 0, 0], ["Zr", "3g", 0.7449, 0, 0.5], ["As", "1a", 0, 0, 0], ["As", "2d", "1/3", "2/3", 0.5]], "relaxed_in": "r²SCAN", "before_relaxation": {"source": "a calculated one from the Alexandria database", "space_group": "P-62m", "cell": {"a": 7.362, "c": 3.849}, "sites": [["Zr", "3f", 0.4093, 0, 0], ["Zr", "3g", 0.7444, 0, 0.5], ["As", "1a", 0, 0, 0], ["As", "2d", "1/3", "2/3", 0.5]]}}, "values": {"formation_energy_eV_per_atom": -1.003, "energy_above_hull_meV_per_atom": 46, "cohesive_energy_eV_per_atom": 5.75, "band_gap_eV": 0.0, "states_at_fermi_level_per_eV_per_atom": 0.73, "unenhanced_sommerfeld_coefficient_mJ_per_K2_per_mol_of_atoms": 1.71, "density_g_per_cm3": 7.16, "volume_Å3_per_atom": 19.89, "magnetic_order": "none", "dimensions_of_bonding": 3, "is_polar": false, "nearest_neighbours_Å": {"Zr–As": 2.68}, "neighbours": {"Zr1": "5 As (4 at 2.94 and 1 at 3.00 Å) and 6 Zr (2 at 3.12 and 4 at 3.25 Å)", "Zr2": "4 As (2 at 2.68 and 2 at 2.78 Å) and 8 Zr (2 at 3.12, 2 at 3.24 and 4 at 3.25 Å) [ZrAs₄ tetrahedron, angles 91 to 117°]", "As1": "9 Zr (6 at 2.68 and 3 at 3.00 Å)", "As2": "9 Zr (3 at 2.78 and 6 at 2.94 Å)"}, "lowest_mixture_of_other_formulas": [{"formula": "Zr7As4", "space_group": "C2/m", "share_of_atoms": 0.733, "formation_energy_eV_per_atom": -1.126, "structure_is_from": "the Materials Project"}, {"formula": "Zr3As", "space_group": "P4_2/n", "share_of_atoms": 0.267, "formation_energy_eV_per_atom": -0.834, "structure_is_from": "the Materials Project"}], "energy_above_that_mixture_meV_per_atom": 46}, "notes_on_the_results": {"notes": ["Through its 5 As, Zr1 shares edges with 12 Zr, and corners with 16 Zr (Zr–As–Zr 120 to 139°). Through its 4 As, Zr2 shares edges with 8 Zr, and corners with 16 Zr (Zr–As–Zr 91 to 139°).", "Another structure of this formula, one built by analogy with a form of Hf₂As, in space group Pnnm, lies 44 meV per atom below the crystal. That structure has a formation energy of −1.047 eV per atom and 20.5 Å³ per atom, and is listed with 36 atoms in its primitive cell. On its own mesh of k-points, that structure's gap is zero in r²SCAN.", "No lower state came from starting with parallel spins."]}, "run_times": {"relaxation_and_ground_state": ["The learned potential PET-MAD, first guess at the structure, which DFT may not use (9 atoms): 16 s on 4 vCPUs (Intel Xeon).", "r²SCAN single point, 5 runs (9 atoms): from 18 s (225 k-points, light settings) to 38 s (637 k-points) on 4 vCPUs (Intel Xeon), summing to 2.0 min.", "r²SCAN relaxation (9 atoms, 250 k-points, 5 steps): 28 s on 4 vCPUs (Intel Xeon).", "r²SCAN single point with band energies (9 atoms, 270 k-points, bands at 128 k-points): 25 s on 16 vCPUs (Intel Xeon).", "Together these used 18 vCPU-minutes."]}}